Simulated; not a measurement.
{"material": "amorphous SiO₂/largely crystalline HfO₂ with an oxide layer of 75% Sc and 25% Mo", "family": "dipole layers between amorphous silica and largely crystalline hafnia", "design": {"dopant": "Sc", "codopant": "Mo", "share": 25}, "added_cations_1e14_per_cm2": {"Mo": 1.81, "Sc": 5.44}, "method": "Learned potentials made this structure. NEP89 quenched the two films, and PET-MAD relaxed them, and then, with every mass set to 25 u, melted the middle of the stack at 5000 K, held it at 3200 K for 4.5 ps, cooled it to 1400 K in 9 ps and then to 100 K, and relaxed it. r²SCAN at 500 eV (PAW, Γ point, dipole correction) then relaxed it for up to 12 steps, towards 0.12 eV/Å. Atoms tagged 0 stayed where the potentials put them, and those tagged 2 moved as one body. The undoped stacks' and crystalline oxides' values were calculated beforehand in the DFT code, with the same PAW files. A threshold shift is the vacuum step of a blank, which is the same stack with a layer of HfO₂, less this stack's.", "check_against_measurements": "This method missed its check: for six elements, differences between mean shifts were 0.32 V off, where 0.25 was allowed and predicting no change gives 0.44. That supports a large change's direction, and not its size. The other quantities are unchecked. No measured shift was compared for Mo. Measured with Sc alone, in other stacks: −0.05 V for a whole film of its oxide, with fixed charge taken out (Adachi et al., ECS Transactions 11(4), 157, 2007).", "limits": "There is no silicon channel, gate metal or fixed charge, and the layer was put at the interface by hand. The potentials have no explicit long-range electrostatics. PET-MAD's energies favour large dipoles more than r²SCAN's do, so it probably exaggerates differences between layers. The slab's free faces can set its gap. The melt's height is fixed by an assumed volume for each oxide, which the added thickness mostly repeats.", "note": "This is one small glass. Its step scatters from glass to glass by 0.6 to 1.2 V, depending on the layer, so only the mean of many is a prediction. A state's shares are as the DFT code divides it among the atoms, and another division would give other shares.", "zero_of_the_shifts": "The blank only adds HfO₂ to HfO₂, which should shift nothing, yet its vacuum step lies 0.26 ± 0.05 V from that of the stack with no layer, for an unknown cause. So the zero of these shifts is unsure by about that much, and those from the blank were mostly more negative than the measured ones. This layer's mean shift is negative from the blank and positive from the stack with no layer, so the calculation doesn't show which way it moves a threshold.", "threshold_shift_of_all_cells_V": {"mean": -0.052, "standard_error": 0.078, "cells": 125, "mean_from_the_stack_with_no_layer": 0.204}, "r2SCAN": {"vacuum_step_hafnia_less_silica_eV": -1.406, "slab_gap_eV": 3.053, "highest_filled_state_shares": {"O": 0.95, "Si": 0.02, "Hf": 0.02, "Mo": 0.0, "Sc": 0.01}, "lowest_empty_state_shares": {"O": 0.38, "Si": 0.0, "Hf": 0.03, "Mo": 0.57, "Sc": 0.02}, "threshold_shift_V": 0.037, "largest_force_left_eV_per_angstrom": 0.062, "dopants": {"Mo": {"effective_coordination_number": 3.84, "oxygen_bond_angstrom": 1.787, "share_of_its_oxygens_on_Si": 0.0, "share_of_its_oxygens_on_Hf": 0.62}, "Sc": {"effective_coordination_number": 5.1, "oxygen_bond_angstrom": 2.079, "share_of_its_oxygens_on_Si": 0.38, "share_of_its_oxygens_on_Hf": 0.66}}, "Si_O_Si_bridges": 42, "oxygens_on_one_Si": 12, "O_O_bonds": 0}, "structure_from_the_learned_potentials": {"cell_angstrom": [10.5, 10.5, 29.0], "elements": "O O Si O O O O Si Si O O Si O O O Si O O Si Si Si O O Si O O O Si O O Si Si O O O O O Si Si O O O Si Si O O Si O O Si O O O O O O O O O Si O Si Si O O O O Si Si O O Si Hf O O O Hf Hf O O O Hf O Hf O Hf Hf O O Hf Hf O O O O Hf O O O O Hf Hf O Hf Hf O O O O O O O O O Hf Hf Hf Hf O O O O O Hf O O Hf O O O O Hf O O O Hf Hf O O O Hf O O O O O Mo O Sc Sc O O Sc O Sc Mo O O O O Sc O Sc O O O O", "tags": "10001011101011000110110111110011001110110101000100010101111001010000100011221212111121222222212221121212211211221112122212211111111212221122122111111111111111111111111", "positions_angstrom": [[10.22, 10.212, 10.987], [0.514, 7.755, 7.959], [7.578, 5.099, 5.998], [5.448, 2.96, 7.352], [1.144, 6.729, 11.686], [6.96, 9.418, 5.78], [9.905, 6.254, 9.775], [0.916, 2.867, 12.02], [2.672, 0.498, 9.399], [1.35, 4.02, 5.413], [3.8, 0.018, 13.146], [0.034, 3.964, 6.398], [1.297, 1.288, 9.574], [9.077, 4.662, 14.908], [3.249, 5.728, 5.643], [6.077, 6.374, 8.251], [7.47, 6.648, 5.424], [9.066, 7.817, 11.804], [10.215, 1.014, 10.056], [3.808, 7.034, 6.408], [6.536, 4.652, 13.049], [7.868, 3.594, 12.888], [5.039, 7.69, 5.579], [9.318, 4.265, 13.393], [10.198, 2.353, 11.056], [7.204, 9.115, 10.072], [5.706, 0.574, 11.027], [4.965, 4.994, 10.652], [6.71, 7.757, 7.684], [0.316, 5.029, 7.589], [6.918, 0.141, 9.742], [4.508, 10.084, 11.719], [4.504, 6.445, 7.782], [2.979, 3.756, 7.484], [0.105, 3.29, 13.373], [3.267, 10.292, 10.716], [9.555, 5.332, 12.238], [4.164, 3.02, 8.309], [10.02, 6.595, 11.373], [3.137, 7.592, 18.286], [4.05, 3.232, 5.161], [1.692, 4.134, 11.357], [5.555, 2.891, 5.745], [2.313, 0.555, 13.589], [9.461, 0.794, 8.592], [3.743, 1.508, 8.717], [9.966, 0.881, 7.062], [7.94, 1.234, 10.381], [0.534, 10.145, 6.749], [2.902, 4.169, 5.893], [2.411, 9.718, 8.489], [6.016, 6.115, 9.908], [6.595, 4.036, 5.233], [6.838, 6.155, 12.722], [0.008, 2.388, 6.785], [1.06, 2.548, 16.574], [0.103, 5.999, 16.536], [5.664, 4.064, 11.784], [1.964, 5.936, 9.357], [0.559, 6.25, 8.6], [9.084, 4.483, 5.832], [5.814, 2.724, 15.119], [1.488, 8.949, 7.403], [4.507, 3.931, 9.571], [8.576, 0.774, 6.252], [6.12, 1.372, 5.57], [6.996, 5.216, 7.533], [7.029, 0.372, 6.506], [2.131, 5.646, 10.949], [2.605, 8.134, 6.517], [6.599, 0.377, 8.131], [6.583, 7.89, 6.06], [4.304, 0.505, 19.719], [5.204, 8.665, 11.922], [6.504, 5.717, 23.831], [1.585, 0.469, 22.025], [9.464, 3.858, 19.725], [2.696, 9.216, 22.307], [0.229, 2.166, 19.874], [9.362, 3.967, 21.827], [5.858, 4.208, 14.456], [1.734, 2.348, 18.496], [0.518, 0.416, 18.027], [4.325, 4.071, 19.781], [4.062, 2.219, 23.796], [4.32, 0.365, 16.351], [0.109, 0.466, 23.412], [4.115, 0.47, 21.831], [9.31, 2.219, 23.787], [2.699, 2.219, 22.316], [7.946, 5.716, 22.303], [9.309, 5.722, 23.783], [6.505, 9.212, 23.832], [8.196, 2.221, 20.153], [1.253, 2.217, 23.839], [5.36, 0.463, 23.416], [4.112, 3.966, 21.832], [8.098, 9.171, 20.021], [2.963, 9.386, 20.189], [6.831, 3.964, 22.024], [9.442, 7.575, 19.696], [5.359, 7.464, 23.41], [8.688, 7.968, 17.664], [5.36, 3.965, 23.417], [7.948, 2.216, 22.309], [8.654, 5.718, 20.099], [3.086, 3.893, 18.234], [1.582, 3.967, 22.026], [9.613, 7.625, 14.616], [5.478, 2.426, 19.599], [9.359, 7.466, 21.82], [6.832, 0.465, 22.022], [2.919, 5.732, 20.175], [0.131, 9.289, 20.0], [9.934, 3.774, 16.49], [0.107, 3.967, 23.415], [7.822, 0.62, 15.253], [2.696, 5.718, 22.31], [1.252, 5.719, 23.833], [9.364, 0.47, 21.825], [0.511, 4.241, 18.439], [4.11, 7.464, 21.826], [6.504, 2.213, 23.836], [6.866, 9.332, 18.188], [0.648, 7.143, 18.83], [5.678, 7.643, 17.732], [9.579, 0.46, 19.649], [8.547, 3.593, 17.926], [0.947, 8.759, 16.536], [6.355, 9.984, 16.068], [6.932, 2.371, 16.258], [0.107, 7.466, 23.407], [9.309, 9.856, 15.716], [1.579, 7.467, 22.015], [4.062, 9.215, 23.782], [7.946, 9.216, 22.302], [0.466, 0.54, 15.981], [3.085, 0.62, 18.001], [6.83, 7.466, 22.014], [1.254, 9.214, 23.832], [4.487, 7.393, 19.718], [9.311, 9.217, 23.777], [4.06, 5.719, 23.787], [2.963, 2.131, 20.206], [0.9, 10.225, 13.707], [8.27, 0.253, 13.239], [4.423, 7.336, 16.326], [5.428, 6.988, 15.028], [6.849, 7.733, 11.445], [7.253, 1.631, 12.183], [3.711, 8.951, 15.929], [6.264, 1.622, 13.986], [7.034, 2.14, 18.343], [5.573, 0.489, 18.072], [9.786, 9.524, 12.715], [10.016, 7.691, 16.275], [5.507, 9.201, 19.764], [9.436, 1.89, 15.613], [8.183, 0.468, 18.126], [5.469, 5.657, 19.599], [2.035, 5.768, 18.175], [4.432, 2.273, 15.765], [1.642, 9.024, 18.676], [3.716, 5.814, 11.267], [2.019, 1.813, 12.577], [2.46, 0.726, 15.218], [3.248, 5.999, 16.373]]}, "structure_after_r2SCAN": {"cell_angstrom": [10.5, 10.5, 29.0], "elements": "O O Si O O O O Si Si O O Si O O O Si O O Si Si Si O O Si O O O Si O O Si Si O O O O O Si Si O O O Si Si O O Si O O Si O O O O O O O O O Si O Si Si O O O O Si Si O O Si Hf O O O Hf Hf O O O Hf O Hf O Hf Hf O O Hf Hf O O O O Hf O O O O Hf Hf O Hf Hf O O O O O O O O O Hf Hf Hf Hf O O O O O Hf O O Hf O O O O Hf O O O Hf Hf O O O Hf O O O O O Mo O Sc Sc O O Sc O Sc Mo O O O O Sc O Sc O O O O", "tags": "10001011101011000110110111110011001110110101000100010101111001010000100011221212111121222222212221121212211211221112122212211111111212221122122111111111111111111111111", "positions_angstrom": [[10.217, 10.351, 11.045], [0.514, 7.755, 7.959], [7.578, 5.099, 5.998], [5.448, 2.96, 7.352], [1.202, 6.882, 11.62], [6.96, 9.418, 5.78], [9.916, 6.319, 9.764], [0.937, 2.994, 11.936], [2.672, 0.5, 9.393], [1.35, 4.02, 5.413], [3.852, 0.191, 13.105], [0.034, 3.964, 6.398], [1.305, 1.304, 9.542], [9.229, 5.001, 14.811], [3.249, 5.728, 5.643], [6.077, 6.374, 8.251], [7.47, 6.648, 5.424], [9.137, 7.974, 11.786], [10.226, 1.09, 10.043], [3.808, 7.034, 6.408], [6.614, 4.834, 12.996], [7.933, 3.764, 12.906], [5.039, 7.69, 5.579], [9.398, 4.44, 13.339], [10.23, 2.487, 10.958], [7.289, 9.24, 10.062], [5.72, 0.676, 10.99], [4.985, 5.037, 10.624], [6.71, 7.757, 7.684], [0.316, 5.029, 7.589], [6.938, 0.248, 9.739], [4.544, 10.183, 11.699], [4.504, 6.445, 7.782], [2.979, 3.756, 7.484], [0.132, 3.401, 13.297], [3.284, 10.306, 10.706], [9.624, 5.462, 12.159], [4.164, 3.02, 8.309], [10.072, 6.751, 11.336], [3.252, 8.079, 18.182], [4.05, 3.232, 5.161], [1.706, 4.267, 11.302], [5.555, 2.891, 5.745], [2.381, 0.772, 13.534], [9.461, 0.794, 8.592], [3.743, 1.508, 8.717], [9.966, 0.881, 7.062], [7.928, 1.387, 10.346], [0.534, 10.145, 6.749], [2.902, 4.169, 5.893], [2.411, 9.718, 8.489], [6.033, 6.148, 9.892], [6.595, 4.036, 5.233], [6.939, 6.314, 12.64], [0.008, 2.388, 6.785], [1.178, 2.972, 16.488], [0.185, 6.465, 16.443], [5.743, 4.169, 11.765], [1.993, 5.994, 9.312], [0.559, 6.25, 8.6], [9.084, 4.483, 5.832], [5.858, 3.057, 15.077], [1.488, 8.949, 7.403], [4.521, 3.935, 9.577], [8.576, 0.774, 6.252], [6.12, 1.372, 5.57], [6.996, 5.216, 7.533], [7.029, 0.372, 6.506], [2.167, 5.764, 10.907], [2.605, 8.134, 6.517], [6.599, 0.377, 8.131], [6.583, 7.89, 6.06], [4.416, 0.981, 19.641], [5.262, 8.78, 11.921], [6.634, 6.214, 23.746], [1.715, 0.966, 21.94], [9.566, 4.34, 19.631], [2.826, 9.713, 22.222], [0.337, 2.65, 19.777], [9.492, 4.465, 21.741], [5.899, 4.526, 14.407], [1.852, 2.826, 18.416], [0.62, 0.862, 17.957], [4.436, 4.559, 19.698], [4.192, 2.716, 23.71], [4.416, 0.755, 16.303], [0.239, 0.963, 23.327], [4.245, 0.967, 21.746], [9.44, 2.716, 23.701], [2.829, 2.716, 22.23], [8.076, 6.214, 22.218], [9.439, 6.219, 23.697], [6.635, 9.709, 23.746], [8.309, 2.706, 20.07], [1.383, 2.714, 23.754], [5.49, 0.961, 23.331], [4.242, 4.463, 21.746], [8.224, 9.654, 19.946], [3.083, 9.857, 20.111], [6.961, 4.462, 21.939], [9.562, 8.056, 19.613], [5.489, 7.961, 23.324], [8.798, 8.405, 17.588], [5.49, 4.462, 23.332], [8.078, 2.713, 22.224], [8.774, 6.203, 20.022], [3.184, 4.376, 18.156], [1.712, 4.464, 21.94], [9.747, 8.082, 14.512], [5.581, 2.912, 19.515], [9.489, 7.963, 21.735], [6.962, 0.963, 21.936], [3.033, 6.228, 20.08], [0.249, 9.765, 19.932], [10.051, 4.186, 16.426], [0.237, 4.464, 23.329], [7.921, 1.002, 15.229], [2.826, 6.216, 22.224], [1.381, 6.217, 23.748], [9.493, 0.968, 21.739], [0.618, 4.711, 18.345], [4.24, 7.962, 21.74], [6.634, 2.71, 23.75], [6.971, 9.787, 18.128], [0.757, 7.616, 18.745], [5.783, 8.09, 17.681], [9.692, 0.935, 19.566], [8.646, 4.048, 17.841], [1.067, 9.189, 16.462], [6.47, 10.364, 16.054], [7.014, 2.76, 16.184], [0.237, 7.964, 23.321], [9.402, 10.252, 15.716], [1.708, 7.964, 21.929], [4.192, 9.712, 23.696], [8.076, 9.713, 22.216], [0.566, 0.961, 15.917], [3.179, 1.043, 17.934], [6.96, 7.963, 21.929], [1.384, 9.711, 23.746], [4.587, 7.873, 19.634], [9.441, 9.715, 23.692], [4.19, 6.217, 23.702], [3.075, 2.616, 20.118], [0.956, 10.484, 13.718], [8.319, 0.523, 13.237], [4.565, 7.761, 16.253], [5.597, 7.377, 14.985], [6.917, 7.872, 11.404], [7.26, 1.825, 12.145], [3.846, 9.358, 15.81], [6.267, 1.912, 13.969], [7.138, 2.603, 18.268], [5.68, 0.95, 18.009], [9.812, 9.694, 12.802], [10.12, 8.157, 16.196], [5.622, 9.676, 19.703], [9.519, 2.291, 15.579], [8.285, 0.933, 18.05], [5.58, 6.139, 19.533], [2.149, 6.247, 18.072], [4.484, 2.664, 15.765], [1.755, 9.505, 18.606], [3.755, 5.888, 11.231], [2.083, 1.97, 12.456], [2.552, 1.102, 15.133], [3.378, 6.437, 16.294]]}, "run_times": ["melt and quench of 2 cells with the learned potential PET-MAD, 64 runs (167 atoms): 2,486 to 5,265 s each on 4 vCPUs (AMD EPYC, Intel Xeon).", "r²SCAN relaxation, 127 runs (167 atoms): 100 to 968 s each on 16 vCPUs (AMD EPYC, Intel Xeon).", "HSE06 single point, 4 runs (167 atoms): 435 to 449 s each on 16 vCPUs (AMD EPYC)."]}